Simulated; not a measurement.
{"formula": "MgAuBi", "space_group": "F-43m", "property": "Bader charges", "method": {"name": "r²SCAN+rVV10, with Bader's analysis of the density", "program": "our DFT code", "known_error": "In our tests on over 100 crystals, our DFT code's and VASP's mean charges of an element differed by 0.01 e in the median, and by about 0.3 e at most, in perchlorates, where our DFT code's match a calculation with all the electrons."}, "notes": ["A Bader charge is not an oxidation state: in a salt it's usually smaller, and in an alloy it also counts how the atoms share the space.", "Our own script averages the atoms' charges, and gives any maximum of the density on a bond between two like atoms of a non-metal or metalloid to those atoms.", "Electrons between the atoms, as in an electride, count as an atom's unless the density has a maximum there.", "The values leave out spin–orbit coupling."], "structure": {"cell": {"a": 6.615}, "sites": [["Mg", "4a", 0, 0, 0], ["Au", "4c", 0.25, 0.25, 0.25], ["Bi", "4b", 0.5, 0.5, 0.5]], "relaxed_in": "r²SCAN+rVV10", "starting_structure": "a calculated one from the Alexandria database"}, "values": {"mean_charges_e": {"Mg": 1.6, "Au": -1.49, "Bi": -0.11}, "mean_basin_volumes_Å3": {"Mg": 7.2, "Au": 32.4, "Bi": 32.8}}, "ground_state": {"method": "r²SCAN+rVV10", "program": "our DFT code", "energy_above_hull_meV_per_atom": 62, "magnetic_order": "none"}, "notes_on_the_results": {"notes": ["The remaining notes are on the crystal's structure and ground state.", "Spin–orbit coupling takes the ground state's density of states at the Fermi level from 0.19 to 0.14 per eV per atom."]}, "run_times": {"this_property": ["Our DFT code, r²SCAN+rVV10 single point with Bader charges (3 atoms, 14×14×14 k-mesh): 7 s on 4 vCPUs (AMD EPYC)."]}}